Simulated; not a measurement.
{"formula": "Ta3Au", "space_group": "Pm-3n", "property": "orbital make-up of the electronic states", "method": {"name": "r²SCAN, with Löwdin's projections of the states", "program": "our DFT code", "known_error": "In our tests on 61 crystals, our DFT code and VASP agreed within 0.05 eV on a centre and 1 point on a share nine times in ten, but another choice of orbitals often changes a share by 10 to 60% of itself, and typically moves a centre by 0.1 eV, or by 0.3 for an early metal's d and 0.7 for a metal's p."}, "notes": ["Our DFT code projects the states on free atoms' orbitals, made orthogonal by Löwdin's method, and our own script averages over energy, so counts and shares are approximate.", "A shell's centre is the mean energy of the middle 80% of its filled states, over all its element's atoms, and its marks are the means around their 10% and 90% points. Its count includes its share of the bonds, so a formally empty shell has one too.", "Energies are from the Fermi level, and states are counted down to −12 eV, or −17 for Ta 5d. A shell may have gaps between its marks, so its centre is a mean and needn't be a level. Weight in a distant band can pull a mark far out, and the centre too.", "Densities of states are of both spins, and are converged to about 5%, except beside narrow peaks and in dips. Those at the Fermi level are averaged over about 0.1 eV, so beside a steep edge they take in its tail.", "The rest of the states lies in shells that aren't named, such as most elements' outer s, or in no orbital, as between the atoms. Most metals' empty p shells aren't projected on, so their neighbours' counts and shares take in part of that weight.", "These states are calculated without spin–orbit coupling, which would split Au 5d and Ta 5d."], "caution": "The crystal's structure or ground state is in some doubt; see the notes after the results.", "values": {"filled_shells": {"Ta 5d": {"electrons_per_atom": 4.1, "centre_eV": -2.35, "lower_mark_eV": -5.8, "upper_mark_eV": -0.5}, "Au 5d": {"electrons_per_atom": 9.4, "centre_eV": -6.03, "lower_mark_eV": -6.6, "upper_mark_eV": -4.1}}, "states_at_the_fermi_level_per_eV_per_atom": 1.47, "mean_states_per_eV_per_atom_in_ranges_from_the_fermi_level": {"−1.5 to 0 eV": 0.72, "−0.3 to 0 eV": 1.06, "0 to 0.3 eV": 1.33, "0 to 1.5 eV": 0.7}, "shares_at_the_fermi_level_percent": {"Ta 5d": 84, "Au 5d": 5, "the rest": 10}, "states_at_the_fermi_level_per_eV_per_atom_of_its_element": {"Ta 5d": 1.65, "Au 5d": 0.32}}, "structure": {"cell": {"a": 5.21}, "sites": [["Ta", "6c", 0.25, 0, 0.5], ["Au", "2a", 0, 0, 0]], "relaxed_in": "r²SCAN", "starting_structure": "a measured one from the Crystallography Open Database"}, "ground_state": {"method": "r²SCAN", "program": "our DFT code", "energy_above_hull_meV_per_atom": 54, "magnetic_order": "ferromagnetic", "kind_of_order_is_decided_in_this_method": false}, "notes_on_the_results": {"notes": ["Within 1.5 eV of the Fermi level the density of states, per eV and atom and averaged over about 0.1 eV, is highest (1.53) at +0.05 eV. It stays above half of that from −0.23 to +0.72 eV. Within 1.5 eV of the Fermi level it is lowest (0.18) at +1.25 eV.", "The remaining notes are on the crystal's structure and ground state.", "The magnetic order is undecided, since the lowest states are too close to rank with confidence. DFT often gives a metal weak moments that the real one lacks, so this one's may not be real."]}, "run_times": {"this_property": ["Our DFT code, r²SCAN single point with density of states, 2 runs (8 atoms, 13×13×13 k-mesh for the density of states, spin-polarised): 9 s (7×7×7 k-mesh) and 17 s (10×10×10 k-mesh) on 16 vCPUs (AMD EPYC)."]}}